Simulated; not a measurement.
{"formula": "MgHfRh2Ga2", "space_group": "P-3m1", "property": "optical response and colour of a metal", "method": {"name": "r²SCAN", "program": "dft", "known_error": "In our tests on 21 metals, its reflectance near 633 nm missed the measured one by 4 percentage points in the median, but by 19 to 28 in copper, TiN and AuAl₂, and in an earlier test by 38 in VN."}, "notes": ["The spectrum is that of independent particles, without local fields or spin–orbit coupling. The free electrons' damping isn't calculated, but taken as 0.1 eV. The transitions between bands are smeared by 0.1 eV, and their lifetimes, which would smooth peaks and dips, are left out.", "A reflectance is a flat surface's at normal incidence, and the colour is that of its mirror reflection in daylight. They and ε are means over polarisations. The film is free-standing and has that mean ε, and the sunlight is AM1.5G. The sphere is far smaller than the wavelength, and a value for a range is a mean over photon energy.", "The lowest plasmon is taken as the first energy at which ε₁ rises through zero with an ε₂ under 2, or under 5 if that zero is sharp. The strongest peak of energy loss can lie far higher. Over 8 eV ε₁ often grazes zero, so the plasmon can be many eV wide, and another zero could have counted. Its energy hasn't been tested against measurement."], "structure": {"cell": {"a": 4.329, "c": 5.926}, "sites": [["Mg", "1a", 0, 0, 0], ["Hf", "1b", 0, 0, 0.5], ["Rh", "2d", "1/3", "2/3", 0.245], ["Ga", "2d", "1/3", "2/3", 0.7559]], "relaxed_in": "r²SCAN", "starting_structure": "a calculated one from the Alexandria database"}, "values": {"unscreened_plasma_energy_of_free_electrons_eV": 5.86, "least_unscreened_plasma_energy_over_polarisations_eV": 4.8, "polarisation_of_plasmon_and_onset": "across c", "lowest_plasmon_eV": 16.34, "interband_onset_eV": null, "reflectance_percent": {"450 nm": 50, "550 nm": 53, "633 nm": 52, "650 nm": 54}, "permittivity_at_633_nm": {"ε1": -3.6, "ε2": 16}, "interband_ε2": {"0.5 eV": 82, "0.75 eV": 33, "1 eV": 26, "1.25 eV": 21, "1.5 eV": 17, "2 eV": 15, "3 eV": 12, "5 eV": 7.3}, "plasmonic_quality_−ε1/ε2_at_633_nm": 0.23, "colour_CIELAB": {"L*": 78, "a*": -2, "b*": 2, "C*": 3}, "sunlight_absorbed_by_an_opaque_piece_percent": 36, "daylight_through_a_10_nm_film_percent": 28, "width_of_hyperbolic_range_eV": 0.0, "absorption_of_a_small_sphere_in_water_um2_per_um3": {"400 to 700 nm": 19, "700 to 1350 nm": 5.6}, "mean_interband_ε2_from_800_to_2500_nm": 30}, "ground_state": {"method": "r²SCAN", "program": "dft", "energy_above_hull_meV_per_atom": 101, "magnetic_order": "none"}, "notes_on_the_results": {"notes": ["The free electrons' plasma energy is 5.86 eV (6.3 across c and 4.8 along c). The plasmon is given for light polarised across c, where the crystal conducts best. That polarisation's ε₁ first rises through zero at 2.50 eV, but with an ε₂ of 11 that is too damped to count as a plasmon. The lowest zero that is sharp, or has little loss, is the plasmon at 16.34 eV.", "Up to 8 eV, the mean ε₂ of the transitions between bands has a local peak of 9.7 at 4.4 eV. For light polarised across c, the ε₂ of the transitions between bands is already over 1 at 0.3 eV, the lowest energy that is looked at, so no onset is given. A clear window, in which it stays under 1 just above the plasmon, is looked for only where the plasmon lies under 5 eV.", "At 633 nm, by axis, ε is −2.0 + 10i across c and −6.7 + 26i along c. Depending on the polarisation, it reflects 47% across c and 63% along c, a contrast of 16 points.", "Between 0.5 and 5 eV, a small sphere of it in water absorbs with its most prominent peak at 3.60 eV, where its cross-section for each volume is 44 μm² per μm³ and ε is −2.8 + 6.2i for the polarisation that absorbs most. By 5 eV that cross-section has risen further, to 70. The sphere's plasmon needs ε₁ near −3.5 and a small ε₂.", "From 6.66 eV to 7.85 eV, ε₁ is negative for one polarisation and positive for another, and that is the widest of several such stretches. But to count as hyperbolic it has to be larger in size than ε₂ in both, and no such range is 0.05 eV wide. Within that stretch it comes nearest at 7.15 eV, where ε is −1.1 + 5.2i across c and 1.1 + 5.2i along c."]}, "run_times": {"this_property": ["r²SCAN single point with independent-particle optics (6 atoms, 800 k-points, 95 bands, k·p interpolation between the k-points): 68 s on 4 vCPUs (Intel Xeon)."]}}